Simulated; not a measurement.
{"material": "I4/mmm ZrAl₃(001) on P6₃/mmc Hf(0001)", "family": "joints between two conductors", "design": {"substrate": "Hf", "film": "ZrAl3", "fit": 1}, "method": "One abrupt interface between two stoichiometric slabs in vacuum, at 0 K, with the film strained to the substrate. Indices are on the axes of each space group's standard setting. Each crystal was relaxed beforehand in r²SCAN+rVV10 in VASP. The learned potential PET-MAD ranked its faces and endings, and with D3 chose the arrangement, and but for magnetic metals and some other magnets set the film's thinning and inner displacements and each slab's far face, which DFT holds as they are. r²SCAN+rVV10 in our DFT code (PAW, 480 eV, dipole correction) relaxed up to 6 Å on each side of the interface, and the same atoms of each slab alone, for up to three pairs of endings. The values are those of the pair with the highest work of separation less the cost of its two cuts, which is the potential's less what the bare slabs gain in DFT.", "check_against_measurements": {"summary": "The works were compared with published values for 30 pairs. The 6 pairs of solid elements, whose values rest on estimated surface energies, were 0.27 J/m² off (root mean square), but the 24 of a metal on a carbide, nitride or boride, mostly measured as liquid drops and then raised by 28% (the median by which the solid metals' calculated surface energies exceed their liquids' measured surface tensions), were 1.3 J/m² too high on average, and their differences hardly beat predicting none (1.15 against 1.26 J/m²). The work functions of 41 faces, nearly all of elements, were 0.31 eV off, and 0.11 eV too low on average. Works between other compounds, and the distance, are unchecked. About a fifth of the library was added after this comparison: most of its magnets, ordered alloys and semimetals, every crystal of over 24 atoms, and those with Pr, Nd or a noble gas.", "properties": {"work of separation": {"bar": "missed, with an error in a change of 1.18 J/m², against a bar of 0.45 and 1.44 for predicting no change", "least_change_taken_as_resolved": "1.45 J/m²"}, "contact potential": {"bar": "missed, with an error in a change of 0.41 eV, against a bar of 0.30 and 0.82 for predicting no change", "least_change_taken_as_resolved": "0.45 eV"}}}, "warnings": ["Nothing tests how far the two crystals would react in time, or whether this interface could be grown. Other faces, endings or oxygen contents can give very different values."], "substrate": {"formula": "Hf", "space_group": "P6_3/mmc", "lattice_lengths_A": [3.183, 3.183, 5.022], "face": "(0001)", "cells_in_the_ending": 1, "outer_planes_before_relaxing": "Hf, Hf at 2.5 Å", "bare_work_function_eV": 4.63}, "film": {"formula": "ZrAl3", "space_group": "I4/mmm", "lattice_lengths_A": [3.994, 3.994, 17.179], "face": "(001)", "cells_in_the_ending": 1, "outer_planes_before_relaxing": "Al₂, ZrAl at 2.2 Å", "on_the_relaxed_bare_face": "each element's outermost atom lies at a depth of 0.0 Å for Al and 2.1 Å for Zr", "note": "The lattice lengths are the unstrained crystal's, and the bare levels the strained film's.", "bare_work_function_eV": 4.24}, "fit": "5 cells of ZrAl₃(001) on 9 of Hf(0001), with [1-10] along [1-100], in 79.0 Å² and 125 atoms; the film is strained by +1.4% and −2.4% in the plane and +0.4% along its normal", "values": {"work_of_separation_J_per_m2": 3.99, "shortest_distance_across_A": 2.84, "contact_potential_eV": -0.39}, "standard_errors": {}, "definitions": {"work_of_separation_J_per_m2": "The energy to part the interface into two relaxed slabs, with the film still strained.", "shortest_distance_across_A": "The shortest distance between an atom of the substrate and one of the film.", "contact_potential_eV": "The film's work function less the substrate's, on the bare faces that join."}, "search": ["the learned potential PET-MAD, with D3's dispersion, relaxed 32 placings of 2 pairs of endings, and has a work of separation of 4.19 J/m² for this one", "Hf ends, before relaxing and in one cell of its face, in Hf, Hf at 2.5 Å", "ZrAl₃ ends, before relaxing and in one cell of its face, in Al₂, ZrAl at 2.2 Å"], "other_endings": ["in the same DFT with ZrAl₃ ending in ZrAl, Al₂ at 2.2 Å, which ranks 0.49 J/m² behind: contact potential −0.38 eV and work of separation 3.50 J/m², with a bare work function of 4.25 eV for ZrAl₃ and Al–Hf nearest across (its joined cell's furthest atom, of Hf, moved 0.13 Å)"], "bonding": "shortest distance across 2.84 Å (Al–Hf, the film's atom first); contacts within 1.17 times their covalent radii and 0.7 Å of both atoms' shortest: Al–Hf 35.5 per nm² at 2.84–3.28 Å", "structure": {"cell_A": [[0.0, 5.513, 0.0], [-14.322, -2.756, 0.0], [0.0, 0.0, 40.32]], "symbols": "Hf Hf Hf Hf Hf Hf Hf Hf Hf Hf Hf Hf Hf Hf Hf Hf Hf Hf Hf Hf Hf Hf Hf Hf Hf Hf Hf Hf Hf Hf Hf Hf Hf Hf Hf Hf Hf Hf Hf Hf Hf Hf Hf Hf Hf Al Zr Al Al Zr Al Al Al Al Zr Al Al Zr Al Al Al Al Zr Al Al Zr Al Al Al Al Zr Al Al Zr Al Al Al Al Zr Al Al Zr Al Al Al Al Zr Al Al Zr Al Al Al Al Zr Al Al Zr Al Al Al Al Zr Al Al Zr Al Al Al Al Zr Al Al Zr Al Al Al Al Zr Al Al Zr Al Al Al", "substrate_atoms": 45, "positions_from_the_learned_potential_A": [[-11.14, 0.92, 6.52], [-12.73, 1.84, 8.94], [-11.14, 0.92, 11.5], [-12.7, 1.81, 14.01], [-11.14, 0.92, 16.74], [-7.96, 0.92, 6.52], [-9.55, 1.84, 8.94], [-7.96, 0.92, 11.5], [-9.57, 1.81, 14.01], [-8.06, 0.92, 16.56], [-9.55, -1.84, 6.52], [-11.14, -0.92, 8.94], [-9.55, -1.84, 11.5], [-11.14, -0.88, 14.02], [-9.52, 3.66, 16.41], [-4.78, 0.92, 6.52], [-6.37, 1.84, 8.94], [-4.77, 0.92, 11.5], [-6.39, 1.81, 14.02], [-4.95, 0.91, 16.66], [-6.37, 3.67, 6.52], [-7.96, -0.92, 8.94], [-6.37, 3.68, 11.5], [-7.92, -0.92, 14.0], [-6.24, 3.67, 16.45], [-1.59, 0.92, 6.52], [-3.18, 1.84, 8.94], [-1.59, 0.92, 11.5], [-3.26, 1.86, 14.05], [-1.72, 0.91, 16.45], [-3.19, 3.67, 6.52], [-4.77, 4.59, 8.94], [-3.18, 3.68, 11.5], [-4.7, -0.89, 14.05], [-3.01, 3.67, 16.66], [-12.73, -1.84, 6.52], [-0.0, 1.84, 8.94], [-12.73, -1.84, 11.5], [-0.03, 1.84, 14.01], [-12.76, -1.85, 16.41], [-0.0, 3.67, 6.52], [-1.59, 4.59, 8.94], [-0.0, 3.68, 11.5], [-1.56, 4.56, 14.03], [-14.23, 0.92, 16.56], [-14.0, -1.83, 33.8], [-14.0, 0.93, 33.64], [-12.56, -0.45, 31.68], [-1.11, 2.3, 31.68], [-13.99, 0.92, 29.66], [-13.99, -1.83, 29.5], [-12.56, -0.45, 27.39], [-1.1, 2.31, 27.4], [-13.99, 0.92, 25.24], [-13.99, -1.83, 25.14], [-1.11, 2.31, 23.11], [-12.56, -0.45, 23.11], [-13.99, -1.83, 21.08], [-14.02, 0.92, 20.92], [-1.13, 2.32, 18.86], [-12.62, -0.43, 18.88], [-5.41, 0.93, 33.8], [-5.41, 3.68, 33.64], [-3.97, 2.31, 31.68], [-6.83, 2.3, 31.68], [-5.4, 3.68, 29.66], [-5.4, 0.92, 29.5], [-3.97, 2.3, 27.39], [-6.83, 2.31, 27.4], [-5.4, 3.68, 25.24], [-5.4, 0.92, 25.14], [-6.84, 2.3, 23.11], [-3.97, 2.3, 23.12], [-5.36, 0.93, 21.09], [-5.43, 3.69, 20.99], [-6.84, 2.28, 18.86], [-3.99, 2.31, 18.93], [-2.54, 3.68, 33.8], [-2.54, 0.93, 33.64], [-1.1, 5.06, 31.68], [-3.97, -0.45, 31.68], [-2.53, 0.92, 29.66], [-2.54, 3.68, 29.5], [-1.1, 5.06, 27.39], [-3.97, -0.45, 27.4], [-2.54, 0.92, 25.24], [-2.54, 3.68, 25.14], [-3.97, -0.45, 23.13], [-1.11, 5.06, 23.11], [-2.58, 3.68, 21.09], [-2.52, 0.93, 20.99], [-3.95, -0.44, 18.93], [-1.11, 5.04, 18.86], [-11.14, 0.93, 33.8], [-11.13, -1.83, 33.64], [-9.7, 2.31, 31.68], [-12.56, 2.3, 31.68], [-11.13, -1.83, 29.66], [-11.13, 0.92, 29.5], [-9.7, 2.3, 27.39], [-12.56, 2.31, 27.4], [-11.13, -1.83, 25.24], [-11.13, 0.92, 25.14], [-12.56, 2.3, 23.11], [-9.7, 2.3, 23.11], [-11.13, 0.92, 21.05], [-11.13, -1.83, 20.97], [-12.61, 2.28, 18.88], [-9.66, 2.27, 18.89], [-8.27, 3.68, 33.8], [-8.27, 0.93, 33.64], [-6.83, -0.45, 31.68], [-9.7, -0.45, 31.68], [-8.26, 0.92, 29.66], [-8.26, 3.68, 29.5], [-6.83, -0.45, 27.39], [-9.7, -0.45, 27.4], [-8.27, 0.92, 25.24], [-8.27, 3.68, 25.14], [-9.71, -0.45, 23.11], [-6.84, -0.45, 23.11], [-8.28, 3.68, 21.08], [-8.25, 0.92, 20.92], [-9.65, -0.43, 18.88], [-6.82, -0.43, 18.86]], "relaxed_positions_A": [[-11.14, 0.92, 6.52], [-12.73, 1.84, 8.94], [-11.14, 0.92, 11.5], [-12.71, 1.81, 14.02], [-11.14, 0.9, 16.65], [-7.96, 0.92, 6.52], [-9.55, 1.84, 8.94], [-7.96, 0.92, 11.5], [-9.58, 1.81, 14.02], [-8.04, 0.9, 16.51], [-9.55, -1.84, 6.52], [-11.14, -0.92, 8.94], [-9.55, -1.84, 11.5], [-11.14, -0.89, 14.05], [-9.48, 3.66, 16.42], [-4.78, 0.92, 6.52], [-6.37, 1.84, 8.94], [-4.77, 0.92, 11.5], [-6.39, 1.8, 14.01], [-4.92, 0.91, 16.59], [-6.37, 3.67, 6.52], [-7.96, -0.92, 8.94], [-6.37, 3.68, 11.5], [-7.94, -0.91, 13.99], [-6.25, 3.67, 16.39], [-1.59, 0.92, 6.52], [-3.18, 1.84, 8.94], [-1.59, 0.92, 11.5], [-3.27, 1.87, 14.04], [-1.72, 0.92, 16.39], [-3.19, 3.67, 6.52], [-4.77, 4.59, 8.94], [-3.18, 3.68, 11.5], [-4.69, -0.88, 14.04], [-3.03, 3.67, 16.58], [-12.73, -1.84, 6.52], [-0.0, 1.84, 8.94], [-12.73, -1.84, 11.5], [-0.02, 1.84, 13.99], [-12.8, -1.86, 16.42], [-0.0, 3.67, 6.52], [-1.59, 4.59, 8.94], [0.0, 3.68, 11.5], [-1.57, 4.56, 14.01], [-14.24, 0.9, 16.51], [-14.0, -1.82, 33.81], [-14.0, 0.93, 33.64], [-12.57, -0.45, 31.68], [-1.11, 2.31, 31.68], [-14.0, 0.93, 29.66], [-14.0, -1.83, 29.5], [-12.56, -0.45, 27.4], [-1.11, 2.31, 27.4], [-14.0, 0.93, 25.25], [-14.0, -1.83, 25.14], [-1.11, 2.31, 23.1], [-12.56, -0.45, 23.11], [-13.97, -1.83, 21.07], [-14.02, 0.93, 20.89], [-1.1, 2.32, 18.82], [-12.61, -0.43, 18.87], [-5.41, 0.93, 33.81], [-5.41, 3.69, 33.64], [-3.97, 2.31, 31.68], [-6.84, 2.31, 31.68], [-5.4, 3.68, 29.66], [-5.4, 0.93, 29.5], [-3.97, 2.31, 27.4], [-6.83, 2.31, 27.4], [-5.4, 3.68, 25.25], [-5.4, 0.93, 25.14], [-6.84, 2.31, 23.1], [-3.97, 2.31, 23.11], [-5.37, 0.93, 21.06], [-5.43, 3.69, 20.95], [-6.88, 2.29, 18.81], [-3.98, 2.31, 18.9], [-2.55, 3.69, 33.81], [-2.54, 0.93, 33.64], [-1.11, 5.07, 31.68], [-3.97, -0.45, 31.68], [-2.54, 0.93, 29.66], [-2.54, 3.68, 29.5], [-1.11, 5.06, 27.4], [-3.97, -0.45, 27.4], [-2.54, 0.93, 25.25], [-2.54, 3.68, 25.14], [-3.97, -0.45, 23.11], [-1.11, 5.06, 23.1], [-2.58, 3.69, 21.06], [-2.51, 0.93, 20.95], [-3.96, -0.44, 18.9], [-1.07, 5.05, 18.81], [-11.14, 0.93, 33.81], [-11.14, -1.83, 33.64], [-9.7, 2.31, 31.68], [-12.57, 2.31, 31.68], [-11.13, -1.83, 29.66], [-11.13, 0.93, 29.5], [-9.7, 2.31, 27.4], [-12.56, 2.31, 27.4], [-11.13, -1.83, 25.25], [-11.13, 0.93, 25.14], [-12.56, 2.3, 23.11], [-9.7, 2.3, 23.11], [-11.13, 0.92, 21.05], [-11.13, -1.84, 20.98], [-12.59, 2.26, 18.88], [-9.67, 2.26, 18.88], [-8.28, 3.69, 33.81], [-8.27, 0.93, 33.64], [-6.84, -0.45, 31.68], [-9.7, -0.45, 31.68], [-8.27, 0.93, 29.66], [-8.27, 3.68, 29.5], [-6.84, -0.45, 27.4], [-9.7, -0.45, 27.4], [-8.27, 0.93, 25.25], [-8.27, 3.68, 25.14], [-9.7, -0.45, 23.11], [-6.84, -0.45, 23.1], [-8.29, 3.68, 21.07], [-8.24, 0.93, 20.89], [-9.66, -0.43, 18.87], [-6.85, -0.44, 18.82]], "largest_force_eV_per_A": 0.02}, "run_times": ["structure search with the learned potential PET-MAD and D3 (125 atoms): 97 s on 16 vCPUs (Intel Xeon).", "r²SCAN+rVV10 relaxation of a slab in our DFT code, 5 runs (45 to 125 atoms): 95 to 759 s each on 16 vCPUs (Intel Xeon).", "r²SCAN+rVV10 single point of a slab in our DFT code, 5 runs (45 to 125 atoms): 42 to 462 s each on 16 vCPUs (Intel Xeon)."]}